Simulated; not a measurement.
{"formula": "Pd4Ge", "space_group": "Cmmm", "property": "relaxed structure and formation energy", "method": {"name": "r²SCAN", "program": "dft", "known_error": "On alloys and other crystals with few anions or none in our tests, it missed measured formation enthalpies by 0.05 eV per atom and volumes by 1.5% on average. Its competing phases and elements may have used one too. Put on one zero, their energies agreed within 0.13 meV per atom in nine of ten, but about one magnetic run in fifty ended in another state."}, "notes": ["A learned potential took the relaxation's first steps, and DFT finished it. No distortion of lower symmetry was looked for, except any that an order of spins or orbitals brings, so the crystal may be unstable against one.", "The hull is built from a list of measured and predicted phases of these elements, in the same method. Most of those were relaxed by a learned potential and then loosely by DFT, which in a few left the potential's cell as it was.", "In our tests the cohesive energies of 22 transition metals missed by 0.4 eV per atom on average, and a compound carries its elements' errors in proportion.", "The states at the Fermi level are averaged over about 0.1 eV.", "A label such as Pd1 counts that element's sites, in the structure's order.", "The formation energy is relative to fcc Pd (ferromagnetic in r²SCAN, unlike the real metal; the moments lower it by about 10 meV per atom) and diamond Ge."], "structure": {"cell": {"a": 4.026, "b": 9.991, "c": 3.928}, "sites": [["Pd", "4i", 0, 0.3527, 0], ["Pd", "4j", 0, 0.1496, 0.5], ["Ge", "2a", 0, 0, 0]], "relaxed_in": "r²SCAN", "before_relaxation": {"source": "a calculated one from the Alexandria database", "space_group": "Cmmm", "cell": {"a": 4.079, "b": 10.04, "c": 3.969}, "sites": [["Pd", "4i", 0, 0.3528, 0], ["Pd", "4j", 0, 0.1498, 0.5], ["Ge", "2a", 0, 0, 0]]}}, "values": {"formation_energy_eV_per_atom": -0.333, "energy_above_hull_meV_per_atom": 29, "cohesive_energy_eV_per_atom": 4.39, "band_gap_eV": 0.0, "states_at_fermi_level_per_eV_per_atom": 0.38, "unenhanced_sommerfeld_coefficient_mJ_per_K2_per_mol_of_atoms": 0.89, "density_g_per_cm3": 10.47, "volume_Å3_per_atom": 15.8, "magnetic_order": "none", "dimensions_of_bonding": 3, "is_polar": false, "nearest_neighbours_Å": {"Pd–Ge": 2.47}, "neighbours": {"Pd1": "2 Ge at 2.49 Å (108° apart) and 9 Pd at 2.81 to 2.94 Å", "Pd2": "2 Ge at 2.47 Å (105° apart) and 9 Pd at 2.81 to 2.99 Å", "Ge": "8 Pd (4 at 2.47 and 4 at 2.49 Å) [cube]"}, "shortest_distances_of_other_pairs_Å": {"Ge–Ge": 3.93}, "lowest_mixture_of_other_formulas": [{"formula": "Pd5Ge", "space_group": "C2/m", "share_of_atoms": 0.6, "formation_energy_eV_per_atom": -0.31, "structure_is_from": "the Materials Project"}, {"formula": "Pd3Ge", "space_group": "Pnma", "share_of_atoms": 0.4, "formation_energy_eV_per_atom": -0.439, "structure_is_by_analogy": true}], "energy_above_that_mixture_meV_per_atom": 29}, "notes_on_the_results": {"notes": ["Another structure of this formula, one from Alexandria in space group P-1, lies 3 meV per atom below the crystal, which counts as a tie, and its volume is about 5% smaller.", "No lower state came from starting with parallel spins."]}, "run_times": {"relaxation_and_ground_state": ["The learned potential PET-MAD, first guess at the structure, which DFT may not use (5 atoms): 24 s on 4 vCPUs (AMD EPYC).", "r²SCAN single point, 5 runs (5 atoms): from 7 s (420 k-points, spin-polarised, light settings) to 13 s (1,120 k-points) on 4 vCPUs (AMD EPYC), summing to 46 s.", "r²SCAN relaxation (5 atoms, 480 k-points, 5 steps): 16 s on 4 vCPUs (AMD EPYC).", "r²SCAN relaxation (5 atoms, 1,120 k-points, 4 steps): 8 s on 16 vCPUs (AMD EPYC).", "r²SCAN single point with band energies (5 atoms, 576 k-points, bands at 428 k-points): 23 s on 4 vCPUs (AMD EPYC).", "Together these used 9.4 vCPU-minutes."]}}